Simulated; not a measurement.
{"material": "β-AlIn₀.₂₅Ga₀.₇₅O₃/β-Al₀.₇₅Ga₁.₂₅O₃ on β-Al₀.₇₅Ga₁.₂₅O₃(001)", "family": "junctions of β-Ga₂O₃'s alloys", "design": {"substrate": "beta-Al0.75Ga1.25O3", "face": "001", "first": "beta-AlIn0.25Ga0.75O3", "second": "beta-Al0.75Ga1.25O3"}, "junction": "β-AlIn₀.₂₅Ga₀.₇₅O₃/β-Al₀.₇₅Ga₁.₂₅O₃ on β-Al₀.₇₅Ga₁.₂₅O₃(001)", "structure": "β-gallia", "substrate": "β-Al₀.₇₅Ga₁.₂₅O₃", "face": "(001)", "method": {"program": "dft", "version": "0.2.0 for most permittivities and relaxations of superlattices", "settings": "PAW at 520 eV. Each layer is relaxed in r²SCAN as a strained bulk crystal. Its band edges are those of a dielectric-dependent hybrid, which is PBE0 with its share of exact exchange set once to the inverse of the layer's electronic permittivity in r²SCAN. r²SCAN adds the shifts from a finer k-mesh and from spin–orbit coupling. The potentials at the atoms of an r²SCAN superlattice line up the two layers, whose middles are held while the interfaces relax, and the barriers are the mean of its two interfaces'."}, "check_against_measurements": {"summary": "The barrier for electrons was compared with 10 measured junctions of β-(Al,Ga)₂O₃ on β-Ga₂O₃ (Bhuiyan et al., 2020, 2021 and 2023; Wakabayashi et al., 2018), each a valence offset from photoemission plus measured gaps, with up to 52% Al, which was rounded to eighths. Its mean error was 0.07 eV in a value and 0.12 eV in a change between two junctions, but nine of the ten come from one laboratory and are uncertain by 0.15 to 0.2 eV, and four are on (100), which isn't offered here since its calculated value depends by up to 0.2 eV on where the alloy's cell is cut. The barrier for holes, on which the type of alignment rests, failed its check, and the face's effect, alloys with In or more Al, other substrates and the gaps are unchecked.", "properties": {"barrier for electrons": {"bar": "met", "least_change_taken_as_resolved": "0.2 eV"}}, "failed": {"barrier for holes": "an error in a change of 0.133 eV, against a bar of 0.06 and 0.125 for predicting no change"}}, "warnings": "An alloy is one small ordered cell, the interfaces are undoped, and the atoms don't vibrate. Whether a layer could be grown, or would relax its strain, separate or take another structure, is untested.", "definitions": "The barrier for electrons is the second layer's conduction edge less the first's, and that for holes is the first's valence edge less the second's. Of the four methods, the last is the result, and the only one that the check against measurements speaks of. The substrate only sets the lattice in the plane. Strain is positive under tension, against a lattice that in an alloy is interpolated linearly between calculated ones.", "barriers_from_the_first_layer_into_the_second_eV": {"r²SCAN": {"electrons": 0.144, "holes": -0.01}, "HSE06": {"electrons": 0.179, "holes": -0.019}, "dielectric-dependent hybrid": {"electrons": 0.172, "holes": -0.053}, "that hybrid with spin–orbit coupling": {"electrons": 0.171, "holes": -0.053}}, "calculated_alignment": "between straddling and staggered, as one barrier is under 0.1 eV", "layers": [{"material": "β-AlIn₀.₂₅Ga₀.₇₅O₃", "is_an_ordered_model_of_an_alloy": true, "strains_along_the_cell_vectors_in_the_plane_percent": [-1.04, -0.99], "principal_strains_in_the_plane_percent": [-1.04, -0.99], "strain_along_the_growth_percent": 0.89, "mean_bonds_A": {"In–O": 2.124, "Al–O": 1.942, "Ga–O in tetrahedra": 1.835, "Al–O in tetrahedra": 1.791}, "electronic_permittivity_r2scan": 3.4, "share_of_exact_exchange": 0.294, "orbitals_of_the_edges_r2scan": {"valence": {"O 2p": 0.98, "Al 3p": 0.006}, "conduction": {"O 2s": 0.286, "O 2p": 0.094, "In 5s": 0.169, "Al 3s": 0.132, "Al 3p": 0.008, "Ga 4s": 0.293, "Ga 4p": 0.014}}, "gap_eV": {"r²SCAN": 3.523, "HSE06": 4.63, "dielectric-dependent hybrid": 5.818, "that hybrid with spin–orbit coupling": 5.818}, "structure_before_relaxing_A": {"symbols": ["O", "O", "O", "O", "O", "O", "O", "O", "O", "O", "O", "O", "In", "Al", "Al", "Al", "Ga", "Ga", "Al", "Ga"], "cell": [[12.086, 0.0, 0.0], [0.0, 2.991, 0.0], [-1.348944, 0.0, 5.643483]], "positions": [[1.845806, 0.0, 0.620783], [7.888806, 1.4955, 0.620783], [5.647977, 0.0, 1.450375], [11.690977, 1.4955, 1.450375], [9.405634, 0.0, 2.466202], [3.362634, 1.4955, 2.466202], [1.331423, 0.0, 3.177281], [7.374423, 1.4955, 3.177281], [5.089079, 0.0, 4.193108], [-0.953921, 1.4955, 4.193108], [8.89125, 0.0, 5.0227], [2.84825, 1.4955, 5.0227], [7.553192, 0.0, 1.772054], [1.510192, 1.4955, 1.772054], [3.183865, 0.0, 3.871429], [9.226865, 1.4955, 3.871429], [10.721727, 0.0, 1.156914], [4.678727, 1.4955, 1.156914], [0.01533, 0.0, 4.486569], [6.05833, 1.4955, 4.486569]]}, "structure_after_relaxing_A": {"symbols": ["O", "O", "O", "O", "O", "O", "O", "O", "O", "O", "O", "O", "In", "Al", "Al", "Al", "Ga", "Ga", "Al", "Ga"], "cell": [[12.086, 0.0, 0.0], [0.0, 2.991, 0.0], [-1.357573, 0.0, 5.659126]], "positions": [[1.824469, -0.0, 0.639842], [7.997462, 1.4955, 0.467042], [5.461283, -0.0, 1.352494], [11.771763, 1.4955, 1.496749], [9.561857, 0.0, 2.618632], [3.244482, 1.4955, 2.46175], [1.289136, 0.0, 3.19466], [7.461145, 1.4955, 3.358317], [4.951686, -0.0, 4.117813], [-0.849303, 1.4955, 4.290991], [9.070528, 0.0, 5.061081], [2.774363, 1.4955, 4.907589], [7.51815, 0.0, 1.816733], [1.46919, 1.4955, 1.801759], [3.099149, -0.0, 3.795126], [9.381981, 1.4955, 3.969267], [10.77331, 0.0, 1.19766], [4.454298, 1.4955, 1.043685], [0.063727, 0.0, 4.54836], [5.96559, 1.4955, 4.451705]]}}, {"material": "β-Al₀.₇₅Ga₁.₂₅O₃", "is_an_ordered_model_of_an_alloy": true, "strains_along_the_cell_vectors_in_the_plane_percent": [0.0, 0.0], "principal_strains_in_the_plane_percent": [-0.0, 0.0], "strain_along_the_growth_percent": -0.12, "mean_bonds_A": {"Al–O": 1.936, "Ga–O": 1.987, "Ga–O in tetrahedra": 1.843}, "electronic_permittivity_r2scan": 3.45, "share_of_exact_exchange": 0.29, "orbitals_of_the_edges_r2scan": {"valence": {"O 2p": 0.98, "Ga 4p": 0.008}, "conduction": {"O 2s": 0.309, "O 2p": 0.052, "Al 3s": 0.131, "Ga 4s": 0.496, "Ga 4p": 0.011}}, "gap_eV": {"r²SCAN": 3.657, "HSE06": 4.79, "dielectric-dependent hybrid": 5.936, "that hybrid with spin–orbit coupling": 5.937}, "structure_before_relaxing_A": {"symbols": ["O", "O", "O", "O", "O", "O", "O", "O", "O", "O", "O", "O", "Al", "Al", "Al", "Ga", "Ga", "Ga", "Ga", "Ga"], "cell": [[12.086, 0.0, 0.0], [0.0, 2.991, 0.0], [-1.378429, 0.0, 5.569971]], "positions": [[1.842563, 0.0, 0.612697], [7.885563, 1.4955, 0.612697], [5.6404, 0.0, 1.431483], [11.6834, 1.4955, 1.431483], [9.392749, 0.0, 2.434077], [3.349749, 1.4955, 2.434077], [1.314823, 0.0, 3.135894], [7.357823, 1.4955, 3.135894], [5.067172, 0.0, 4.138489], [-0.975828, 1.4955, 4.138489], [8.865009, 0.0, 4.957274], [2.822009, 1.4955, 4.957274], [7.543933, 0.0, 1.748971], [1.500933, 1.4955, 1.748971], [3.163638, 0.0, 3.821], [9.206638, 1.4955, 3.821], [10.715682, 0.0, 1.141844], [4.672682, 1.4955, 1.141844], [-0.008111, 0.0, 4.428127], [6.034889, 1.4955, 4.428127]]}, "structure_after_relaxing_A": {"symbols": ["O", "O", "O", "O", "O", "O", "O", "O", "O", "O", "O", "O", "Al", "Al", "Al", "Ga", "Ga", "Ga", "Ga", "Ga"], "cell": [[12.086, 0.0, 0.0], [0.0, 2.991, 0.0], [-1.407807, 0.0, 5.5634]], "positions": [[1.835889, -0.0, 0.670861], [7.821627, 1.4955, 0.634397], [5.668664, 0.0, 1.426288], [11.758487, 1.4955, 1.457143], [9.334858, -0.0, 2.393443], [3.313077, 1.4955, 2.437972], [1.347938, 0.0, 3.127194], [7.315649, 1.4955, 3.090827], [4.972767, -0.0, 4.112704], [-0.989107, 1.4955, 4.137924], [8.827507, -0.0, 4.968665], [2.811166, 1.4955, 4.903993], [7.50264, 0.0, 1.741779], [1.508095, 1.4955, 1.780607], [3.153061, 0.0, 3.79119], [9.191885, 1.4955, 3.804368], [10.735992, 0.0, 1.164483], [4.650844, 1.4955, 1.124134], [0.026478, 0.0, 4.449962], [5.99441, 1.4955, 4.41607]]}}], "superlattice": {"thicknesses_A": {"β-Al₀.₇₅Ga₁.₂₅O₃": 13.9, "β-AlIn₀.₂₅Ga₀.₇₅O₃": 14.1}, "atoms_held": [1, 4, 7, 10, 13, 16, 19, 21, 23, 25, 26, 28, 31, 34, 37, 39, 41, 44, 46, 48, 51, 53, 54, 56, 58, 60, 63, 66, 69, 72, 75, 78, 80, 82, 85, 88, 91, 93, 95, 98], "structure_before_relaxing_A": {"symbols": ["O", "O", "O", "O", "O", "O", "O", "O", "O", "O", "O", "O", "O", "O", "O", "O", "O", "O", "O", "O", "O", "O", "O", "O", "O", "O", "O", "O", "O", "O", "Al", "Al", "Al", "Al", "Al", "Al", "Al", "Al", "Ga", "Ga", "Ga", "Ga", "Ga", "Ga", "Ga", "Ga", "Ga", "Ga", "Ga", "Ga", "O", "O", "O", "O", "O", "O", "O", "O", "O", "O", "O", "O", "O", "O", "O", "O", "O", "O", "O", "O", "O", "O", "O", "O", "O", "O", "O", "O", "O", "O", "In", "In", "Al", "Al", "Al", "Al", "Al", "Al", "Al", "Al", "Ga", "Ga", "Ga", "Ga", "Al", "Al", "Al", "Ga", "Ga", "Ga"], "cell": [[12.086, 0.0, 0.0], [0.0, 2.991, 0.0], [5.17255, 0.0, 28.056315]], "positions": [[1.835889, 0.0, 0.670861], [12.514082, 0.0, 6.234261], [11.106275, 0.0, 11.797661], [7.821627, 1.4955, 0.634397], [6.41382, 1.4955, 6.197797], [5.006013, 1.4955, 11.761197], [5.668664, 0.0, 1.426288], [4.260857, 0.0, 6.989688], [2.85305, 0.0, 12.553088], [11.758487, 1.4955, 1.457143], [10.35068, 1.4955, 7.020543], [8.942873, 1.4955, 12.583943], [9.334858, 0.0, 2.393443], [7.927051, 0.0, 7.956843], [6.519244, 0.0, 13.520243], [3.313077, 1.4955, 2.437972], [1.90527, 1.4955, 8.001372], [12.583463, 1.4955, 13.564772], [1.347938, 0.0, 3.127194], [12.026131, 0.0, 8.690594], [7.315649, 1.4955, 3.090827], [5.907842, 1.4955, 8.654227], [4.972767, 0.0, 4.112704], [3.56496, 0.0, 9.676104], [11.096893, 1.4955, 4.137924], [9.689086, 1.4955, 9.701324], [8.827507, 0.0, 4.968665], [7.4197, 0.0, 10.532065], [2.811166, 1.4955, 4.903993], [13.489359, 1.4955, 10.467393], [7.50264, 0.0, 1.741779], [6.094833, 0.0, 7.305179], [4.687026, 0.0, 12.868579], [1.508095, 1.4955, 1.780607], [12.186288, 1.4955, 7.344007], [10.778481, 1.4955, 12.907407], [3.153061, 0.0, 3.79119], [1.745254, 0.0, 9.35459], [9.191885, 1.4955, 3.804368], [7.784078, 1.4955, 9.367768], [10.735992, 0.0, 1.164483], [9.328185, 0.0, 6.727883], [7.920378, 0.0, 12.291283], [4.650844, 1.4955, 1.124134], [3.243037, 1.4955, 6.687534], [13.92123, 1.4955, 12.250934], [12.112478, 0.0, 4.449962], [10.704671, 0.0, 10.013362], [5.99441, 1.4955, 4.41607], [4.586603, 1.4955, 9.97947], [9.712165, 0.0, 17.377905], [8.354592, 0.0, 23.037031], [3.799158, 1.4955, 17.205105], [14.527585, 1.4955, 22.864231], [13.348979, 0.0, 18.090557], [11.991406, 0.0, 23.749683], [7.573459, 1.4955, 18.234812], [6.215886, 1.4955, 23.893938], [5.363553, 0.0, 19.356695], [16.09198, 0.0, 25.015821], [11.132178, 1.4955, 19.199813], [9.774605, 1.4955, 24.858939], [10.534405, 0.0, 14.273597], [9.176832, 0.0, 19.932723], [7.819259, 0.0, 25.591849], [4.620414, 1.4955, 14.437254], [15.348841, 1.4955, 20.09638], [13.991268, 1.4955, 25.755506], [14.196955, 0.0, 15.19675], [12.839382, 0.0, 20.855876], [11.481809, 0.0, 26.515002], [8.395966, 1.4955, 15.369928], [7.038393, 1.4955, 21.029054], [5.68082, 1.4955, 26.68818], [6.229797, 0.0, 16.140018], [4.872224, 0.0, 21.799144], [15.600651, 0.0, 27.45827], [12.019632, 1.4955, 15.986526], [10.662059, 1.4955, 21.645652], [9.304486, 1.4955, 27.304778], [15.405846, 0.0, 18.554796], [14.048273, 0.0, 24.213922], [9.356886, 1.4955, 18.539822], [7.999313, 1.4955, 24.198948], [12.344418, 0.0, 14.874063], [10.986845, 0.0, 20.533189], [9.629272, 0.0, 26.192315], [6.54125, 1.4955, 15.048204], [5.183677, 1.4955, 20.70733], [15.912104, 1.4955, 26.366456], [6.575006, 0.0, 17.935723], [5.217433, 0.0, 23.594849], [12.341994, 1.4955, 17.781748], [10.984421, 1.4955, 23.440874], [9.308996, 0.0, 15.627297], [7.951423, 0.0, 21.286423], [6.59385, 0.0, 26.945549], [3.124859, 1.4955, 15.530642], [13.853286, 1.4955, 21.189768], [12.495713, 1.4955, 26.848894]]}, "structure_after_relaxing_A": {"symbols": ["O", "O", "O", "O", "O", "O", "O", "O", "O", "O", "O", "O", "O", "O", "O", "O", "O", "O", "O", "O", "O", "O", "O", "O", "O", "O", "O", "O", "O", "O", "Al", "Al", "Al", "Al", "Al", "Al", "Al", "Al", "Ga", "Ga", "Ga", "Ga", "Ga", "Ga", "Ga", "Ga", "Ga", "Ga", "Ga", "Ga", "O", "O", "O", "O", "O", "O", "O", "O", "O", "O", "O", "O", "O", "O", "O", "O", "O", "O", "O", "O", "O", "O", "O", "O", "O", "O", "O", "O", "O", "O", "In", "In", "Al", "Al", "Al", "Al", "Al", "Al", "Al", "Al", "Ga", "Ga", "Ga", "Ga", "Al", "Al", "Al", "Ga", "Ga", "Ga"], "cell": [[12.086, 0.0, 0.0], [0.0, 2.991, 0.0], [5.17255, 0.0, 28.056315]], "positions": [[1.799915, 0.0, 0.592576], [12.514082, 0.0, 6.234261], [11.078484, 0.0, 11.821327], [7.80639, 1.4955, 0.644009], [6.41382, 1.4955, 6.197797], [5.043626, 1.4955, 11.78611], [5.663831, 0.0, 1.396348], [4.260857, 0.0, 6.989688], [2.885774, 0.0, 12.596491], [11.755613, 1.4955, 1.495854], [10.35068, 1.4955, 7.020543], [8.922384, 1.4955, 12.586517], [9.331565, 0.0, 2.38688], [7.927051, 0.0, 7.956843], [6.576256, 0.0, 13.616033], [3.304614, 1.4955, 2.407344], [1.90527, 1.4955, 8.001372], [12.567652, 1.4955, 13.564461], [1.349775, 0.0, 3.115128], [12.026131, 0.0, 8.690594], [7.312425, 1.4955, 3.092277], [5.907842, 1.4955, 8.654227], [4.97058, 0.0, 4.099314], [3.56496, 0.0, 9.676104], [11.092427, 1.4955, 4.154186], [9.689086, 1.4955, 9.701324], [8.827507, 0.0, 4.968665], [7.412952, 0.0, 10.538361], [2.811166, 1.4955, 4.903993], [13.501555, 1.4955, 10.483744], [7.49531, 0.0, 1.755574], [6.094833, 0.0, 7.305179], [4.7478, 0.0, 12.916963], [1.50638, 1.4955, 1.731956], [12.186288, 1.4955, 7.344007], [10.741658, 1.4955, 12.936282], [3.141156, 0.0, 3.779362], [1.745254, 0.0, 9.35459], [9.197535, 1.4955, 3.803319], [7.784078, 1.4955, 9.367768], [10.750505, 0.0, 1.166953], [9.328185, 0.0, 6.727883], [7.907284, 0.0, 12.302639], [4.640359, 1.4955, 1.094907], [3.243037, 1.4955, 6.687534], [13.939014, 1.4955, 12.268516], [12.112478, 0.0, 4.449962], [10.703381, 0.0, 10.027545], [5.99441, 1.4955, 4.41607], [4.594192, 1.4955, 9.996635], [9.688536, 0.0, 17.363275], [8.354592, 0.0, 23.037031], [3.828559, 1.4955, 17.191866], [14.527585, 1.4955, 22.864231], [13.348979, 0.0, 18.090557], [11.990372, 0.0, 23.735021], [7.573459, 1.4955, 18.234812], [6.222929, 1.4955, 23.904171], [5.363553, 0.0, 19.356695], [16.077611, 0.0, 25.000799], [11.132178, 1.4955, 19.199813], [9.787546, 1.4955, 24.874301], [10.555279, 0.0, 14.304985], [9.176832, 0.0, 19.932723], [7.843958, 0.0, 25.614913], [4.606146, 1.4955, 14.265979], [15.348841, 1.4955, 20.09638], [13.984169, 1.4955, 25.787168], [14.231713, 0.0, 15.24524], [12.839382, 0.0, 20.855876], [11.530368, 0.0, 26.522458], [8.34904, 1.4955, 15.31844], [7.038393, 1.4955, 21.029054], [5.658155, 1.4955, 26.661187], [6.189269, 0.0, 16.103987], [4.872224, 0.0, 21.799144], [15.57102, 0.0, 27.43708], [12.03447, 1.4955, 15.99892], [10.662059, 1.4955, 21.645652], [9.393336, 1.4955, 27.360061], [15.405846, 0.0, 18.554796], [14.028885, 0.0, 24.225065], [9.356886, 1.4955, 18.539822], [8.015122, 1.4955, 24.208716], [12.391133, 0.0, 14.908111], [10.986845, 0.0, 20.533189], [9.670054, 0.0, 26.229717], [6.463741, 1.4955, 14.990549], [5.183677, 1.4955, 20.70733], [15.892667, 1.4955, 26.34422], [6.564247, 0.0, 17.914526], [5.217433, 0.0, 23.594849], [12.350887, 1.4955, 17.789102], [10.984421, 1.4955, 23.440874], [9.275089, 0.0, 15.617538], [7.951423, 0.0, 21.286423], [6.575133, 0.0, 26.913463], [3.192512, 1.4955, 15.487381], [13.853286, 1.4955, 21.189768], [12.517653, 1.4955, 26.940258]]}}, "run_times": ["r²SCAN relaxation of a strained layer in the DFT code, 2 runs (20 atoms): 31 to 60 s each on 16 vCPUs (AMD EPYC, Intel Xeon).", "r²SCAN bands and permittivity of a strained layer in the DFT code, 2 runs (20 atoms): 71 to 77 s each on 16 vCPUs (AMD EPYC).", "r²SCAN, HSE06, dielectric-dependent hybrid and spin–orbit levels of a strained layer in the DFT code, 2 runs (20 atoms): 67 to 105 s each on 16 vCPUs (AMD EPYC, Intel Xeon).", "r²SCAN relaxation of the superlattice (100 atoms): 63 s on 16 vCPUs (AMD EPYC)."]}